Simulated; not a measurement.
{"formula": "PbTi2O6", "space_group": "C2/m", "property": "spin–orbit splittings at the band edges", "method": {"name": "r²SCAN with spin–orbit coupling", "program": "dft", "known_error": "In our tests on 11 semiconductors with no atom heavier than tellurium, r²SCAN's split-off energies were typically 5% under the measured ones (in Carrier and Wei, arXiv:cond-mat/0403409), while its gaps are usually too narrow, and its spin splittings have had only one test against measurement (Sakano et al., arXiv:1205.3005)."}, "notes": ["The bands, and so the gap, were made self-consistent with spin–orbit coupling, with no atom moved.", "The crystal has an inversion, which with time reversal keeps every level twofold, so no band's spins are split.", "Coordinates of k are in the reciprocal axes of the conventional cell.", "The remaining notes are on the crystal's structure and ground state.", "The gap in r²SCAN is typically 20 to 30% too narrow, by our tests."], "values": {"r²SCAN_gap_without_the_coupling_eV": 1.4, "r²SCAN_gap_with_the_coupling_eV": 1.42, "valence_top_at": "near k = (0.01, 0.4, −0.5)", "conduction_bottom_at": "zone-boundary point k = (1, 0, 0)", "valence_spin_splitting_meV": 0, "valence_spin_splitting_coefficient_α_eV_Å": 0, "conduction_spin_splitting_meV": 0, "conduction_spin_splitting_coefficient_α_eV_Å": 0}, "structure": {"cell": {"a": 9.826, "b": 3.658, "c": 6.711, "beta": 115.83}, "sites": [["Pb", "2a", 0, 0, 0], ["Ti", "4i", 0.177, 0, 0.6155], ["O", "4i", 0.0156, 0, 0.6932], ["O", "4i", 0.2899, 0, 0.4145], ["O", "4i", 0.3484, 0, 0.8945]], "relaxed_in": "r²SCAN", "starting_structure": "a calculated one, made by putting other elements into a structure from the Materials Project or the Crystallography Open Database and relaxing it with the learned potential PET-OMat"}, "ground_state": {"method": "r²SCAN", "program": "dft", "energy_above_hull_meV_per_atom": 17, "magnetic_order": "none"}, "notes_on_the_results": {"notes": ["Without the coupling, neither edge is a threefold level that lies clear of the other bands, so no split-off energy is given."]}, "run_times": {"this_property": ["r²SCAN+SOC single point with band energies (9 atoms, 100 k-points, with a search for the band edges): 74 s on 16 vCPUs (Intel Xeon)."]}}